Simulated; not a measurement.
{"formula": "Y2Pt3AuGa4", "space_group": "P-4m2", "property": "plasma frequency and Fermi velocity", "method": {"name": "r²SCAN", "program": "The DFT code and BoltzTraP2 26.3.1", "known_error": "In our tests on 28 metals, its plasma frequencies missed the measured ones by 13% in the median and were mostly too high, most of all in the magnets Fe and FeSn, at 1.7 and 2.6 times the measured."}, "notes": ["BoltzTraP2 interpolated the bands from 276 irreducible k-points. The sums over the Fermi surface are at 300 K, without spin–orbit coupling. The plasma frequency is Drude's, unscreened. All electrons are taken to have one mean free path λ, which isn't calculated. Correlations that make electrons heavier are left out."], "structure": {"cell": {"a": 4.226, "c": 10.459}, "sites": [["Y", "2g", 0, 0.5, 0.2583], ["Pt", "1a", 0, 0, 0], ["Pt", "2g", 0, 0.5, 0.6326], ["Au", "1b", 0.5, 0.5, 0], ["Ga", "1c", 0.5, 0.5, 0.5], ["Ga", "1d", 0, 0, 0.5], ["Ga", "2g", 0, 0.5, 0.8637]], "relaxed_in": "r²SCAN", "starting_structure": "a calculated one from the Alexandria database"}, "values": {"plasma_frequency_eV": 4.88, "rms_fermi_velocity_1e5_m_per_s": 5.93, "resistivity_times_mean_free_path_1e-16_ohm_m2": 12.9, "lowest_plasma_frequency_eV": 2.85, "highest_plasma_frequency_eV": 5.63, "resistivity_times_mean_free_path_along_best_axis_1e-16_ohm_m2": 9.78, "resistivity_times_mean_free_path_along_worst_axis_1e-16_ohm_m2": 34.7}, "ground_state": {"method": "r²SCAN", "program": "dft", "energy_above_hull_meV_per_atom": 26, "magnetic_order": "none"}, "notes_on_the_results": {"notes": ["The plasma frequency is 5.63 eV in the ab plane and 2.85 along c, with a root mean square of 4.88. On their own k-mesh, these sums have 0.49 states per eV and atom at the Fermi level.", "The resistivity times λ is 9.78 × 10⁻¹⁶ Ω m² in the ab plane and 34.7 along c, with a harmonic mean of 12.9."]}, "run_times": {"this_property": ["r²SCAN single point with band energies (10 atoms, 256 k-points, bands at 50 k-points): 25 s on 4 vCPUs (AMD EPYC).", "r²SCAN single point with band energies, 4 runs (10 atoms, 256 k-points): from 15 s (bands at 126 k-points) to 33 s (bands at 320 k-points) on 16 vCPUs (AMD EPYC), summing to 98 s.", "BoltzTraP2, band interpolation and Boltzmann transport, 3 runs (10 atoms, 9 bands): from 4 s (50 irreducible k-points) to 6 s (276 irreducible k-points) on 4 vCPUs (AMD EPYC), summing to 14 s.", "Together these used 29 vCPU-minutes."]}}